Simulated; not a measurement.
{"formula": "ScHf2Ir4Zn", "space_group": "R-3m", "property": "Mössbauer parameters", "of": {"nucleus": "193Ir"}, "method": {"name": "r²SCAN", "program": "dft", "known_error": "These runs use the DFT code's usual PAW data, as the ground state did."}, "notes": ["The hyperfine field rests on the calculated magnetic order, leaves out its orbital and dipolar parts, which can be as large, and isn't given as a value. It has hardly been tested at this nucleus, and may be several times off.", "Spin–orbit coupling is left out, which can move the gradients at and beside Hf and Ir. In our tests it moved some heavy elements' by next to nothing, and Bi's in Bi₂Se₃ by over half.", "The gradients are those of the magnetic state, whose order, uneven filling of the orbitals or slight distortion can give a site a gradient or an asymmetry that the structure's symmetry forbids."], "caution": "The crystal's structure or ground state is in some doubt; see the notes after the results.", "structure": {"cell": {"a": 4.511, "c": 22.159}, "sites": [["Sc", "3a", 0, 0, 0], ["Hf", "6c", 0, 0, 0.2459], ["Ir", "6c", 0, 0, 0.1236], ["Ir", "6c", 0, 0, 0.3743], ["Zn", "3b", 0, 0, 0.5]], "relaxed_in": "r²SCAN", "starting_structure": "a calculated one from the Alexandria database"}, "values": {"sites": {"Ir1": {"isomer_shift_mm_per_s": 0.53, "quadrupole_splitting_mm_per_s": 0.92, "Vzz_1e21_V_per_m2": 5.97, "asymmetry": 0, "Vzz_axis": "along c (along its bonds to Hf and Sc)", "contact_hyperfine_field_T": null}, "Ir2": {"isomer_shift_mm_per_s": 0.81, "quadrupole_splitting_mm_per_s": -0.55, "Vzz_1e21_V_per_m2": -3.59, "asymmetry": 0, "Vzz_axis": "along c (along its bonds to Hf and Zn)", "contact_hyperfine_field_T": null}}, "mean_isomer_shift_mm_per_s": 0.67}, "ground_state": {"method": "r²SCAN", "program": "dft", "energy_above_hull_meV_per_atom": 28, "magnetic_order": "ferromagnetic", "kind_of_order_is_decided_in_this_method": false}, "notes_on_the_results": {"notes": ["The parameters are for atoms at rest. Velocities are for the γ ray of 73 keV. The splitting has the sign of eQVzz, for the ground level's tabulated quadrupole moment Q of +751 mb (Stone, IAEA, INDC(NDS)-0833, 2021). A site's number counts its element's sites in the structure's order.", "At Ir1 the calculation gives a contact hyperfine field of +79.2 T, counted as positive along the crystal's net spin moment.", "At Ir2 the calculation gives a contact hyperfine field of +74.8 T, counted as positive along the crystal's net spin moment.", "By Löwdin's projections in the DFT code, Ir1's d orbitals hold 8.13 electrons, and dxy + dx²−y² − (dxz + dyz)/2 − dz² is +0.04, with z along the axis of Vzz; Ir2's d orbitals hold 8.07 electrons, and dxy + dx²−y² − (dxz + dyz)/2 − dz² is −0.03, with z along the axis of Vzz. These counts move charge from anions to cations, so they compare only between sites with like neighbours, and to about 0.03 electron. A positive imbalance makes Vzz more positive, but uneven p orbitals, which aren't counted, often outweigh it.", "The isomer shift is against Ir metal, from the density at the nucleus by a straight line that is fitted to the measured shifts of 7 sites. So few sites make the known error itself unsure, and five of them are complex ions, which we calculated in salts of our own choice.", "The remaining notes are on the crystal's structure and ground state.", "The magnetic order is undecided, since the lowest states are too close to rank with confidence. DFT often gives a metal weak moments that the real one lacks, so this one's may not be real.", "Spin–orbit coupling takes the ground state's density of states at the Fermi level from 0.44 to 0.56 per eV per atom."]}, "run_times": {"this_property": ["r²SCAN single point with electric field gradients (8 atoms, 2,916 k-points, spin-polarised): 2.2 min on 16 vCPUs (Intel Xeon).", "r²SCAN single point with electric field gradients on a coarser k-mesh as a check (8 atoms, 1,372 k-points, spin-polarised): 2.1 min on 4 vCPUs (Intel Xeon).", "r²SCAN single point (8 atoms, 864 k-points, spin-polarised): 30 s on 16 vCPUs (AMD EPYC).", "Together these used 52 vCPU-minutes."]}}